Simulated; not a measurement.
{"formula": "La6Sn3O2", "space_group": "I4/mmm", "property": "relaxed structure and formation energy", "method": {"name": "r²SCAN", "program": "dft", "known_error": "On alloys and other crystals with few anions or none in our tests, it missed measured formation enthalpies by 0.05 eV per atom and volumes by 1.5% on average. Its competing phases and elements may have used one too. Put on one zero, their energies agreed within 0.13 meV per atom in nine of ten, but about one magnetic run in fifty ended in another state."}, "notes": ["A learned potential took the relaxation's first steps, and DFT finished it. No distortion of lower symmetry was looked for, except any that an order of spins or orbitals brings, so the crystal may be unstable against one.", "The values with spin–orbit coupling rest on a further run, with no atom moved. All the others leave it out.", "The hull is built from a list of measured and predicted phases of these elements, in the same method. Most of those were relaxed by a learned potential and then loosely by DFT, which in a few left the potential's cell as it was.", "The states at the Fermi level are averaged over about 0.1 eV.", "A label such as La1 counts that element's sites, in the structure's order.", "The formation energy is relative to double hcp La, grey Sn and O₂ molecules.", "Our list of phases has no other structure of this formula, so none was compared."], "values": {"formation_energy_eV_per_atom": -1.703, "energy_above_hull_meV_per_atom": 28, "cohesive_energy_eV_per_atom": 5.25, "band_gap_eV": 0.0, "states_at_fermi_level_per_eV_per_atom": 0.49, "unenhanced_sommerfeld_coefficient_mJ_per_K2_per_mol_of_atoms": 1.15, "density_g_per_cm3": 6.3, "volume_Å3_per_atom": 29.27, "magnetic_order": "none", "formation_energy_with_spin_orbit_eV_per_atom": -1.705, "band_gap_with_spin_orbit_eV": 0.0, "states_at_fermi_level_with_spin_orbit_per_eV_per_atom": 0.48, "dimensions_of_bonding": 3, "is_polar": false, "nearest_neighbours_Å": {"La–O": 2.43, "La–Sn": 3.28}, "neighbours": {"La1": "1 O at 2.43 Å, 5 Sn (1 at 3.40 and 4 at 3.52 Å) and 4 La at 3.89 Å", "La2": "2 O at 2.53 Å (153° apart), 4 Sn (2 at 3.28 and 2 at 3.52 Å) and 6 La (4 at 3.48 and 2 at 3.89 Å)", "Sn1": "8 La at 3.28 Å [distorted cube]", "Sn2": "9 La (1 at 3.40 and 8 at 3.52 Å)", "O": "5 La (1 at 2.43 and 4 at 2.53 Å) [OLa₅ square pyramid]"}, "lowest_mixture_of_other_formulas": [{"formula": "La5Sn3O", "space_group": "I4/mcm", "share_of_atoms": 0.716, "formation_energy_eV_per_atom": -1.433, "structure_is_by_analogy": true}, {"formula": "La3SnO", "space_group": "Pm-3m", "share_of_atoms": 0.171, "formation_energy_eV_per_atom": -1.679, "structure_is_from": "Alexandria"}, {"formula": "La2O3", "space_group": "P-3m1", "share_of_atoms": 0.114, "formation_energy_eV_per_atom": -3.683, "structure_is_from": "the Materials Project"}], "energy_above_that_mixture_meV_per_atom": 28}, "structure": {"cell": {"a": 4.927, "c": 26.526}, "sites": [["La", "4e", 0, 0, 0.3046], ["La", "8g", 0, 0.5, 0.0818], ["Sn", "2a", 0, 0, 0], ["Sn", "4e", 0, 0, 0.1764], ["O", "4e", 0, 0, 0.3963]], "relaxed_in": "r²SCAN", "before_relaxation": {"source": "a calculated one from the Alexandria database", "space_group": "I4/mmm", "cell": {"a": 4.929, "c": 26.555}, "sites": [["La", "4e", 0, 0, 0.3046], ["La", "8g", 0, 0.5, 0.0825], ["Sn", "2a", 0, 0, 0], ["Sn", "4e", 0, 0, 0.1767], ["O", "4e", 0, 0, 0.3964]]}}, "notes_on_the_results": {"notes": ["The relaxed crystal is itself among the listed phases, one from Alexandria.", "No lower state came from starting with parallel or opposed spins."]}, "run_times": {"relaxation_and_ground_state": ["The learned potential PET-MAD, first guess at the structure, which DFT may not use (11 atoms): 12 s on 4 vCPUs (AMD EPYC).", "r²SCAN single point, 10 runs (11 atoms): from 11 s (100 k-points, light settings) to 27 s (100 k-points, spin-polarised, light settings) on 4 vCPUs (AMD EPYC), summing to 3.4 min.", "r²SCAN single point, 2 runs (22 atoms, spin-polarised, light settings): 9 s (50 k-points) and 20 s (64 k-points) on 16 vCPUs (AMD EPYC).", "r²SCAN relaxation (11 atoms, 128 k-points, 7 steps): 12 s on 16 vCPUs (Intel Xeon).", "r²SCAN single point with band energies (11 atoms, 128 k-points, bands at 91 k-points): 14 s on 16 vCPUs (AMD EPYC).", "r²SCAN single point with density of states (11 atoms, 72 k-points, 576-point k-mesh for the density of states): 23 s on 4 vCPUs (AMD EPYC).", "r²SCAN+SOC single point with density of states (11 atoms, 72 k-points, 576-point k-mesh for the density of states): 32 s on 16 vCPUs (AMD EPYC).", "Together these used 39 vCPU-minutes."]}}